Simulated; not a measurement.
{"formula": "CaLaCuSi3", "space_group": "Fmmm", "property": "Bader charges", "method": {"name": "r²SCAN, with Bader's analysis of the density", "program": "our DFT code", "known_error": "In our tests on over 100 crystals, our DFT code's and VASP's mean charges of an element differed by 0.01 e in the median, and by about 0.3 e at most, in perchlorates, where our DFT code's match a calculation with all the electrons."}, "notes": ["Sites are numbered by element in the order of the structure's list, and are given only where an element's atoms differ by 0.05 e or more.", "A Bader charge is not an oxidation state: in a salt it's usually smaller, and in an alloy it also counts how the atoms share the space.", "Our own script averages the atoms' charges, and gives any maximum of the density on a bond between two like atoms of a non-metal or metalloid to those atoms.", "Electrons between the atoms, as in an electride, count as an atom's unless the density has a maximum there."], "values": {"mean_charges_e": {"Ca": 1.4, "La": 1.47, "Cu": -0.61, "Si": -0.75}, "charges_of_unlike_sites_e": {"Si1": -0.81, "Si2": -0.73}, "mean_basin_volumes_Å3": {"Ca": 14.2, "La": 22.6, "Cu": 18.4, "Si": 23.5}}, "structure": {"cell": {"a": 8.122, "b": 8.827, "c": 14.026}, "sites": [["Ca", "8h", 0, 0.2452, 0], ["La", "8f", 0.25, 0.25, 0.25], ["Cu", "8i", 0, 0, 0.3349], ["Si", "8i", 0, 0, 0.1684], ["Si", "16n", 0.245, 0, 0.4158]], "relaxed_in": "r²SCAN", "starting_structure": "a calculated one from the Open Quantum Materials Database"}, "ground_state": {"method": "r²SCAN", "program": "our DFT code", "energy_above_hull_meV_per_atom": 27, "magnetic_order": "none"}, "notes_on_the_results": {"notes": ["The remaining notes are on the crystal's structure and ground state.", "Another structure of this formula, one from OQMD in space group Fmmm too but with its atoms arranged differently, lies 25 meV per atom below the crystal."]}, "run_times": {"this_property": ["Our DFT code, r²SCAN single point with Bader charges (12 atoms, 360 k-points): 13 s on 16 vCPUs (AMD EPYC)."]}}